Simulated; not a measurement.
{"formula": "C10H10N5O6V", "space_group": "P-1", "property": "orbital make-up of the electronic states", "method": {"name": "r²SCAN+rVV10, with Löwdin's projections of the states", "program": "our DFT code", "known_error": "In our tests on 61 crystals, our DFT code and VASP agreed within 0.05 eV on a centre and 1 point on a share nine times in ten, but another choice of orbitals often changes a share by 10 to 60% of itself, and typically moves a centre by 0.1 eV, or by 0.3 for an early metal's d and 0.7 for a metal's p."}, "notes": ["Our DFT code projects the states on free atoms' orbitals, made orthogonal by Löwdin's method, and our own script averages over energy, so counts and shares are approximate.", "A shell's centre is the mean energy of the middle 80% of its filled states, over all its element's atoms, and its marks are the means around their 10% and 90% points. Its count includes its share of the bonds, so a formally empty shell has one too.", "Energies are from the valence-band top, and states are counted down to −12 eV. A shell may have gaps between its marks, so its centre is a mean and needn't be a level. Weight in a distant band can pull a mark far out, and the centre too.", "The shares of the highest filled and the lowest empty state are means over any states that are degenerate with them. Those within 0.3 eV can differ, since a flatter band nearby can outweigh that state.", "The rest of the states lies in shells that aren't named, such as most elements' outer s, or in no orbital, as between the atoms. Most metals' empty p shells aren't projected on, so their neighbours' counts and shares take in part of that weight.", "The remaining notes are on the crystal's structure and ground state.", "In a crystal of molecules, the gap in r²SCAN+rVV10 was typically 35 to 45% narrower than by G₀W₀ in our tests."], "caution": "Some of these results are doubtful; see the notes after them.", "values": {"filled_shells": {"V 3d": {"electrons_per_atom": 3.0, "centre_eV": -2.84, "lower_mark_eV": -5.4, "upper_mark_eV": -1.7}, "C 2p": {"electrons_per_atom": 2.5, "centre_eV": -5.57, "lower_mark_eV": -10.6, "upper_mark_eV": -1.2}, "O 2p": {"electrons_per_atom": 4.7, "centre_eV": -2.69, "lower_mark_eV": -6.7, "upper_mark_eV": -0.7}, "N 2p": {"electrons_per_atom": 3.7, "centre_eV": -4.85, "lower_mark_eV": -9.3, "upper_mark_eV": -1.0}, "H 1s": {"electrons_per_atom": 0.6, "centre_eV": -6.29, "lower_mark_eV": -9.6, "upper_mark_eV": -3.4}}, "shares_within_0.3_eV_of_the_valence_band_top_percent": {"O 2p": 45, "N 2p": 30, "C 2p": 14, "H 1s": 3, "the rest": 9}, "shares_within_0.3_eV_of_the_conduction_band_bottom_percent": {"C 2p": 41, "N 2p": 38, "O 2p": 12, "V 3d": 5, "the rest": 3}, "shares_of_the_highest_filled_state_percent": {"O 2p": 50, "N 2p": 27, "C 2p": 13, "H 1s": 2, "the rest": 8}, "shares_of_the_lowest_empty_state_percent": {"N 2p": 44, "C 2p": 38, "O 2p": 11, "V 3d": 4, "the rest": 3}}, "structure": {"cell": {"a": 7.684, "b": 8.076, "c": 12.074, "alpha": 75.02, "beta": 85.2, "gamma": 65.04}, "sites": [["V", "2i", 0.1457, 0.0159, 0.2135], ["C", "2i", 0.2129, 0.8047, 0.4509], ["C", "2i", 0.2321, 0.4119, 0.7675], ["C", "2i", 0.2276, 0.2622, 0.3694], ["C", "2i", 0.2346, 0.975, 0.4626], ["C", "2i", 0.2503, 0.1265, 0.8729], ["C", "2i", 0.253, 0.2917, 0.4746], ["C", "2i", 0.2633, 1.0037, 0.5671], ["C", "2i", 0.4232, 0.3287, 0.7376], ["C", "2i", 0.4266, 0.1566, 0.1054], ["C", "2i", 0.4424, 0.0447, 0.8463], ["O", "2i", 0.0749, 0.8275, 0.7842], ["O", "2i", 0.1486, 0.9121, 0.1141], ["O", "2i", 0.1679, 0.8127, 0.3475], ["O", "2i", 0.2355, 0.6721, 0.5337], ["O", "2i", 0.2469, 0.2001, 0.1267], ["O", "2i", 0.4888, 0.2696, 0.0488], ["N", "2i", 0.1467, 0.312, 0.8358], ["N", "2i", 0.1882, 0.6321, 0.0129], ["N", "2i", 0.2196, 0.1031, 0.3644], ["N", "2i", 0.273, 0.1621, 0.573], ["N", "2i", 0.4724, 0.8536, 0.2206], ["H", "2i", 0.0727, 0.6198, 0.0583], ["H", "2i", 0.1521, 0.695, 0.9268], ["H", "2i", 0.1506, 0.5627, 0.7372], ["H", "2i", 0.1815, 0.0435, 0.9275], ["H", "2i", 0.2214, 0.7217, 0.0457], ["H", "2i", 0.2123, 0.3671, 0.2893], ["H", "2i", 0.2562, 0.423, 0.4795], ["H", "2i", 0.2733, 0.8986, 0.6463], ["H", "2i", 0.3026, 0.5012, 0.0229], ["H", "2i", 0.4913, 0.4108, 0.6815]], "relaxed_in": "r²SCAN+rVV10", "starting_structure": "a measured one from the Crystallography Open Database"}, "ground_state": {"method": "r²SCAN+rVV10", "program": "our DFT code", "energy_above_hull_meV_per_atom": 200, "magnetic_order": "none"}, "notes_on_the_results": {"notes": ["What a shell has below the lowest energy that is counted, as in the 2s bands of N, O and F, is left out, so its count can be short. That limit may run through a band here, so the marks and centres of C 2p may depend on it.", "The remaining notes are on the crystal's structure and ground state.", "Its volume ends 5% smaller than in the measured structure from which it began. The calculation leaves out thermal and zero-point expansion."]}, "run_times": {"this_property": ["Our DFT code, r²SCAN+rVV10 single point with density of states (64 atoms, 48 k-points, 320-point k-mesh for the density of states): 4.2 min on 16 vCPUs (Intel Xeon)."]}}